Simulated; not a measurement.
{"formula": "CaYAg", "space_group": "I4mm", "property": "Bader charges", "method": {"name": "r²SCAN, with Bader's analysis of the density", "program": "our DFT code", "known_error": "In our tests on over 100 crystals, our DFT code's and VASP's mean charges of an element differed by 0.01 e in the median, and by about 0.3 e at most, in perchlorates, where our DFT code's match a calculation with all the electrons."}, "notes": ["A Bader charge is not an oxidation state: in a salt it's usually smaller, and in an alloy it also counts how the atoms share the space.", "Our own script averages the atoms' charges, and gives any maximum of the density on a bond between two like atoms of a non-metal or metalloid to those atoms.", "Electrons between the atoms, as in an electride, count as an atom's unless the density has a maximum there."], "caution": "The crystal's structure or ground state is in some doubt; see the notes after the results.", "structure": {"cell": {"a": 3.65, "c": 13.143}, "sites": [["Ca", "2a", 0, 0, 0], ["Y", "2a", 0, 0, 0.2733], ["Ag", "2a", 0, 0, 0.6496]], "relaxed_in": "r²SCAN", "starting_structure": "a calculated one from the Alexandria database"}, "values": {"mean_charges_e": {"Ca": 1.22, "Y": 0.72, "Ag": -1.94}, "mean_basin_volumes_Å3": {"Ca": 17.8, "Y": 31.4, "Ag": 38.3}}, "ground_state": {"method": "r²SCAN", "program": "our DFT code", "energy_above_hull_meV_per_atom": 73, "magnetic_order": "ferromagnetic", "kind_of_order_is_decided_in_this_method": false}, "notes_on_the_results": {"notes": ["The remaining notes are on the crystal's structure and ground state.", "The magnetic order is undecided, since the lowest states are too close to rank with confidence. DFT often gives a metal weak moments that the real one lacks, so this one's may not be real."]}, "run_times": {"this_property": ["Our DFT code, r²SCAN single point with Bader charges, 2 runs (3 atoms, 2,700 k-points, spin-polarised): 80 s to 2.2 min each on 4 vCPUs (Intel Xeon)."]}}